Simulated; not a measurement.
{"material": "amorphous SiO₂/largely crystalline HfO₂ with an oxide layer of 75% U and 25% Al", "family": "dipole layers between amorphous silica and largely crystalline hafnia", "design": {"dopant": "U", "codopant": "Al", "share": 25}, "added_cations_1e14_per_cm2": {"Al": 1.81, "U": 5.44}, "method": "Learned potentials made this structure. NEP89 quenched the two films, and PET-MAD relaxed them, and then, with every mass set to 25 u, melted the middle of the stack at 5000 K, held it at 3200 K for 4.5 ps, cooled it to 1400 K in 9 ps and then to 100 K, and relaxed it. r²SCAN at 500 eV (PAW, Γ point, dipole correction) then relaxed it for up to 12 steps, towards 0.12 eV/Å. Atoms tagged 0 stayed where the potentials put them, and those tagged 2 moved as one body. The undoped stacks' and crystalline oxides' values were calculated beforehand in the DFT code, with the same PAW files. A threshold shift is the vacuum step of a blank, which is the same stack with a layer of HfO₂, less this stack's.", "check_against_measurements": "This method missed its check: for six elements, differences between mean shifts were 0.32 V off, where 0.25 was allowed and predicting no change gives 0.44. That supports a large change's direction, and not its size. The other quantities are unchecked. Measured with Al alone, in other stacks: +40 mV for each 10¹⁴/cm² (Suarez-Segovia et al., IEEE Electron Device Letters), and +0.12 V for 0.56 nm of its oxide (Zheng et al., IEEE Transactions on Electron Devices, 2022). No measured shift was compared for U.", "limits": "There is no silicon channel, gate metal or fixed charge, and the layer was put at the interface by hand. The potentials have no explicit long-range electrostatics. PET-MAD's energies favour large dipoles more than r²SCAN's do, so it probably exaggerates differences between layers. The slab's free faces can set its gap. The melt's height is fixed by an assumed volume for each oxide, which the added thickness mostly repeats.", "note": "This is one small glass. Its step scatters from glass to glass by 0.6 to 1.2 V, depending on the layer, so only the mean of many is a prediction. A state's shares are as the DFT code divides it among the atoms, and another division would give other shares.", "zero_of_the_shifts": "The blank only adds HfO₂ to HfO₂, which should shift nothing, yet its vacuum step lies 0.26 ± 0.05 V from that of the stack with no layer, for an unknown cause. So the zero of these shifts is unsure by about that much, and those from the blank were mostly more negative than the measured ones. This layer's mean shift is negative from the blank and positive from the stack with no layer, so the calculation doesn't show which way it moves a threshold.", "threshold_shift_of_all_cells_V": {"mean": -0.113, "standard_error": 0.063, "cells": 118, "mean_from_the_stack_with_no_layer": 0.161}, "r2SCAN": {"vacuum_step_hafnia_less_silica_eV": -1.519, "slab_gap_eV": 1.571, "highest_filled_state_shares": {"Si": 0.0, "O": 0.96, "Hf": 0.04, "U": 0.0, "Al": 0.0}, "lowest_empty_state_shares": {"Si": 0.0, "O": 0.09, "Hf": 0.0, "U": 0.91, "Al": 0.0}, "threshold_shift_V": -0.086, "largest_force_left_eV_per_angstrom": 0.11, "dopants": {"Al": {"effective_coordination_number": 4.41, "oxygen_bond_angstrom": 1.81, "share_of_its_oxygens_on_Si": 0.12, "share_of_its_oxygens_on_Hf": 0.88}, "U": {"effective_coordination_number": 4.15, "oxygen_bond_angstrom": 1.992, "share_of_its_oxygens_on_Si": 0.25, "share_of_its_oxygens_on_Hf": 0.46}}, "Si_O_Si_bridges": 41, "oxygens_on_one_Si": 14, "O_O_bonds": 0}, "structure_from_the_learned_potentials": {"cell_angstrom": [10.5, 10.5, 30.0], "elements": "Si Si O O Si O O Si O Si Si Si O O O O Si Si O O O O Si O O O O O Si O Si O O O O O Si O Si O Si O O O O O O O O O Si O Si Si Si Si O Si O O O O O Si Si O O O O O O Si O Hf O Hf O O O O O O O O O Hf O Hf Hf O O O O O O Hf Hf O Hf Hf O O O O O O Hf Hf O Hf Hf Hf O O Hf O Hf O O Hf O Hf O O Hf Hf O Hf O O O O O O Hf O O O O Hf O Hf O O O O O U U O O O U O O O Al O O O O O O O Al O O O U U U O O", "tags": "01100001000110100010110101011010010101101011100000010111000111101101010122212111112121121221121211112112222111212221222222221211222111221122111111111111111111111111111111111", "positions_angstrom": [[4.136, 7.156, 6.305], [6.271, 3.94, 11.892], [9.629, 1.896, 13.146], [8.192, 3.64, 8.623], [0.783, 10.255, 5.957], [3.46, 0.611, 8.989], [5.888, 6.121, 8.523], [2.533, 10.267, 16.223], [10.328, 5.417, 7.901], [1.398, 2.364, 6.45], [1.23, 7.497, 5.876], [2.728, 6.681, 10.746], [7.734, 3.623, 11.245], [1.045, 3.868, 6.026], [2.81, 2.679, 10.254], [9.166, 0.664, 8.822], [3.33, 0.616, 7.381], [4.938, 7.411, 8.92], [9.859, 9.98, 15.502], [4.761, 0.127, 6.842], [6.085, 7.006, 18.833], [7.528, 0.518, 14.148], [5.347, 4.935, 7.501], [3.139, 0.374, 11.753], [4.253, 4.158, 8.41], [6.466, 7.969, 13.427], [7.31, 9.97, 7.058], [1.446, 6.629, 9.755], [9.121, 6.86, 10.788], [4.71, 5.647, 6.186], [8.844, 3.852, 10.091], [0.608, 2.029, 7.831], [0.932, 1.259, 5.321], [1.083, 0.71, 10.105], [3.703, 7.352, 7.863], [3.207, 5.13, 10.8], [5.804, 9.42, 7.126], [5.212, 3.426, 10.796], [6.982, 6.648, 12.682], [8.168, 1.87, 6.676], [10.476, 1.527, 9.249], [9.794, 10.191, 6.553], [0.6, 5.52, 19.557], [6.399, 3.143, 13.302], [2.512, 0.11, 14.552], [0.265, 6.257, 5.432], [1.03, 7.616, 7.505], [5.348, 8.243, 6.058], [2.071, 10.156, 6.975], [5.714, 8.797, 8.63], [7.937, 3.423, 7.049], [10.029, 2.763, 10.188], [8.584, 0.428, 7.3], [2.66, 1.063, 10.337], [3.865, 3.881, 10.014], [0.81, 7.991, 12.804], [6.418, 3.913, 6.873], [10.377, 4.962, 6.339], [2.784, 7.264, 5.448], [4.128, 7.437, 10.321], [10.056, 7.435, 11.949], [9.457, 5.293, 10.479], [8.113, 5.808, 13.517], [0.256, 6.779, 8.67], [3.658, 0.55, 13.32], [7.594, 7.084, 11.211], [2.973, 2.084, 6.752], [9.504, 7.54, 9.352], [0.846, 8.879, 5.106], [4.524, 5.327, 15.79], [8.918, 4.305, 6.095], [9.068, 10.242, 20.075], [3.549, 0.317, 24.83], [10.169, 7.314, 23.367], [6.035, 2.065, 23.067], [5.812, 6.231, 17.021], [6.033, 5.564, 23.074], [5.696, 7.304, 21.282], [7.73, 2.784, 19.354], [0.642, 9.586, 13.011], [5.652, 3.77, 21.19], [2.893, 7.803, 20.323], [0.784, 9.063, 23.075], [6.062, 8.249, 16.164], [0.781, 5.565, 23.08], [2.274, 5.693, 20.806], [8.423, 8.678, 20.127], [2.256, 2.066, 24.459], [6.326, 1.937, 20.746], [8.797, 3.814, 24.836], [8.758, 2.07, 22.871], [1.251, 5.937, 16.532], [2.334, 0.457, 20.685], [3.511, 2.072, 22.875], [0.594, 8.859, 19.242], [10.168, 3.815, 23.364], [6.548, 2.615, 17.597], [10.232, 3.48, 21.298], [1.364, 2.187, 20.81], [9.482, 3.94, 19.538], [6.034, 9.064, 23.072], [6.009, 4.493, 18.213], [10.261, 0.156, 21.134], [3.509, 9.063, 22.878], [3.547, 3.814, 24.833], [8.755, 5.564, 22.879], [2.255, 5.563, 24.464], [6.42, 9.118, 20.825], [4.951, 10.27, 13.804], [1.593, 9.164, 20.948], [2.255, 9.063, 24.462], [10.421, 9.483, 17.337], [8.798, 0.317, 24.825], [8.796, 7.314, 24.837], [7.504, 9.063, 24.46], [4.071, 5.743, 19.89], [10.172, 0.315, 23.358], [6.356, 3.813, 24.885], [3.506, 5.564, 22.877], [7.506, 2.066, 24.455], [3.546, 7.314, 24.832], [4.922, 0.315, 23.361], [6.358, 0.316, 24.885], [1.106, 3.813, 24.891], [6.146, 5.486, 20.178], [7.504, 5.563, 24.462], [8.314, 5.651, 19.883], [0.352, 0.608, 14.308], [1.109, 0.316, 24.885], [1.106, 7.317, 24.895], [6.356, 7.315, 24.887], [3.881, 7.161, 17.498], [5.31, 0.274, 21.335], [0.536, 2.551, 19.023], [4.918, 3.814, 23.36], [8.758, 9.061, 22.877], [9.591, 1.946, 15.741], [2.476, 3.767, 20.915], [0.784, 2.066, 23.072], [4.919, 7.312, 23.361], [3.673, 7.813, 14.667], [9.814, 7.125, 19.515], [5.385, 1.584, 18.966], [9.296, 0.147, 18.538], [0.322, 7.397, 21.313], [3.752, 2.15, 13.454], [1.334, 0.685, 16.849], [6.661, 9.543, 14.944], [9.295, 6.352, 15.277], [0.734, 7.195, 14.246], [7.317, 3.259, 15.79], [9.695, 7.582, 17.51], [3.728, 3.538, 15.021], [9.851, 4.471, 14.97], [4.838, 2.568, 16.209], [1.799, 8.826, 16.468], [4.286, 7.521, 19.195], [2.683, 4.807, 14.168], [9.634, 4.092, 17.52], [6.57, 0.509, 16.915], [2.185, 7.447, 12.074], [8.538, 8.034, 15.017], [5.166, 9.244, 19.224], [7.639, 5.886, 16.313], [5.231, 0.037, 18.011], [2.432, 3.612, 16.973], [1.435, 2.444, 14.907], [7.691, 0.396, 20.67], [2.594, 6.838, 15.679], [8.309, 2.768, 14.254], [0.634, 3.025, 16.698], [3.938, 10.382, 16.893], [5.895, 5.483, 12.265]]}, "structure_after_r2SCAN": {"cell_angstrom": [10.5, 10.5, 30.0], "elements": "Si Si O O Si O O Si O Si Si Si O O O O Si Si O O O O Si O O O O O Si O Si O O O O O Si O Si O Si O O O O O O O O O Si O Si Si Si Si O Si O O O O O Si Si O O O O O O Si O Hf O Hf O O O O O O O O O Hf O Hf Hf O O O O O O Hf Hf O Hf Hf O O O O O O Hf Hf O Hf Hf Hf O O Hf O Hf O O Hf O Hf O O Hf Hf O Hf O O O O O O Hf O O O O Hf O Hf O O O O O U U O O O U O O O Al O O O O O O O Al O O O U U U O O", "tags": "01100001000110100010110101011010010101101011100000010111000111101101010122212111112121121221121211112112222111212221222222221211222111221122111111111111111111111111111111111", "positions_angstrom": [[4.136, 7.156, 6.305], [6.251, 3.941, 11.835], [9.634, 1.743, 12.958], [8.192, 3.64, 8.623], [0.783, 10.255, 5.957], [3.46, 0.611, 8.989], [5.888, 6.121, 8.523], [2.52, 10.088, 15.997], [10.328, 5.417, 7.901], [1.398, 2.364, 6.45], [1.23, 7.497, 5.876], [2.73, 6.645, 10.713], [7.748, 3.55, 11.28], [1.045, 3.868, 6.026], [2.801, 2.65, 10.274], [9.166, 0.664, 8.822], [3.33, 0.616, 7.381], [4.938, 7.411, 8.92], [9.764, 9.862, 15.264], [4.761, 0.127, 6.842], [6.062, 6.808, 18.58], [7.472, 0.518, 13.992], [5.347, 4.935, 7.501], [3.128, 0.208, 11.622], [4.253, 4.158, 8.41], [6.394, 7.976, 13.27], [7.31, 9.97, 7.058], [1.43, 6.591, 9.752], [9.047, 6.915, 10.674], [4.71, 5.647, 6.186], [8.83, 3.847, 10.088], [0.608, 2.029, 7.831], [0.932, 1.259, 5.321], [1.056, 0.701, 10.089], [3.703, 7.352, 7.863], [3.209, 5.1, 10.773], [5.804, 9.42, 7.126], [5.221, 3.378, 10.743], [6.931, 6.699, 12.473], [8.168, 1.87, 6.676], [10.464, 1.539, 9.24], [9.794, 10.191, 6.553], [0.575, 5.289, 19.235], [6.278, 3.239, 13.298], [2.545, -0.028, 14.36], [0.265, 6.257, 5.432], [1.03, 7.616, 7.505], [5.348, 8.243, 6.058], [2.071, 10.156, 6.975], [5.714, 8.797, 8.63], [7.937, 3.423, 7.049], [10.043, 2.794, 10.176], [8.584, 0.428, 7.3], [2.633, 1.035, 10.3], [3.858, 3.846, 9.992], [0.768, 7.961, 12.674], [6.418, 3.913, 6.873], [10.377, 4.962, 6.339], [2.784, 7.264, 5.448], [4.12, 7.424, 10.316], [10.003, 7.477, 11.816], [9.34, 5.33, 10.444], [8.111, 5.889, 13.262], [0.256, 6.779, 8.67], [3.667, 0.386, 13.151], [7.52, 7.222, 11.034], [2.973, 2.084, 6.752], [9.483, 7.571, 9.256], [0.846, 8.879, 5.106], [4.537, 5.209, 15.492], [8.918, 4.305, 6.095], [9.028, 10.0, 19.771], [3.486, 0.059, 24.516], [10.106, 7.056, 23.053], [5.972, 1.807, 22.753], [5.791, 6.113, 16.758], [5.97, 5.306, 22.76], [5.62, 7.07, 20.98], [7.686, 2.599, 19.082], [0.656, 9.545, 12.878], [5.612, 3.531, 20.896], [2.84, 7.558, 20.037], [0.721, 8.805, 22.76], [6.021, 8.146, 15.984], [0.719, 5.307, 22.766], [2.229, 5.455, 20.506], [8.402, 8.438, 19.813], [2.193, 1.808, 24.145], [6.306, 1.699, 20.496], [8.735, 3.556, 24.521], [8.696, 1.812, 22.557], [1.22, 5.614, 16.217], [2.267, 0.221, 20.346], [3.448, 1.814, 22.561], [0.557, 8.628, 18.945], [10.106, 3.557, 23.05], [6.457, 2.467, 17.368], [10.174, 3.226, 20.979], [1.316, 1.961, 20.484], [9.429, 3.731, 19.24], [5.971, 8.806, 22.757], [5.959, 4.33, 17.922], [10.213, -0.095, 20.836], [3.447, 8.805, 22.564], [3.484, 3.556, 24.519], [8.693, 5.306, 22.564], [2.192, 5.305, 24.149], [6.403, 8.873, 20.554], [4.964, 10.135, 13.666], [1.549, 8.929, 20.661], [2.192, 8.805, 24.148], [10.395, 9.303, 17.046], [8.735, 0.059, 24.511], [8.733, 7.056, 24.523], [7.441, 8.805, 24.145], [4.042, 5.506, 19.609], [10.109, 0.057, 23.044], [6.294, 3.555, 24.57], [3.443, 5.306, 22.563], [7.443, 1.808, 24.141], [3.483, 7.056, 24.518], [4.859, 0.057, 23.046], [6.296, 0.058, 24.57], [1.043, 3.555, 24.576], [6.098, 5.249, 19.905], [7.441, 5.305, 24.148], [8.295, 5.438, 19.569], [0.377, 0.528, 14.201], [1.046, 0.058, 24.571], [1.043, 7.059, 24.58], [6.293, 7.057, 24.573], [3.831, 6.956, 17.25], [5.291, 0.027, 21.036], [0.538, 2.401, 18.667], [4.855, 3.556, 23.045], [8.695, 8.803, 22.562], [9.647, 1.851, 15.507], [2.431, 3.526, 20.606], [0.721, 1.808, 22.757], [4.856, 7.054, 23.047], [3.621, 7.667, 14.457], [9.802, 6.894, 19.204], [5.348, 1.381, 18.714], [9.273, -0.055, 18.252], [0.288, 7.139, 21.004], [3.8, 1.986, 13.24], [1.266, 0.51, 16.495], [6.652, 9.477, 14.798], [9.247, 6.253, 15.051], [0.643, 7.128, 14.103], [7.401, 3.039, 15.642], [9.681, 7.374, 17.179], [3.776, 3.412, 14.745], [9.743, 4.309, 14.63], [4.867, 2.38, 15.914], [1.79, 8.645, 16.228], [4.26, 7.296, 18.963], [2.713, 4.685, 13.896], [9.608, 3.988, 17.216], [6.539, 0.279, 16.697], [2.166, 7.398, 12.034], [8.445, 7.933, 14.832], [5.126, 9.012, 18.968], [7.587, 5.712, 16.004], [5.196, -0.172, 17.803], [2.539, 3.416, 16.756], [1.502, 2.394, 14.689], [7.652, 0.155, 20.351], [2.563, 6.639, 15.435], [8.322, 2.629, 14.045], [0.684, 3.048, 16.447], [3.89, 10.236, 16.712], [5.887, 5.514, 12.057]]}, "run_times": ["melt and quench of 2 cells with the learned potential PET-MAD, 64 runs (173 atoms): 2,999 to 6,741 s each on 4 vCPUs (AMD EPYC, Intel Xeon).", "r²SCAN relaxation, 126 runs (173 atoms): 633 to 6,068 s each on 16 vCPUs (AMD EPYC, Intel Xeon).", "HSE06 single point, 4 runs (173 atoms): 687 to 966 s each on 16 vCPUs (AMD EPYC, Intel Xeon)."]}